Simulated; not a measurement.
{"formula": "CaCu2O3", "space_group": "Cmmm", "property": "Bader charges", "method": {"name": "r²SCAN+U (U = 3 eV on Cu), with Bader's analysis of the density", "program": "our DFT code", "known_error": "In our tests on over 100 crystals, our DFT code's and VASP's mean charges of an element differed by 0.01 e in the median, and by about 0.3 e at most, in perchlorates, where our DFT code's match a calculation with all the electrons."}, "notes": ["Sites are numbered by element in the order of the structure's list, and are given only where an element's atoms differ by 0.05 e or more.", "A Bader charge is not an oxidation state: in a salt it's usually smaller, and in an alloy it also counts how the atoms share the space.", "Our own script averages the atoms' charges, and gives any maximum of the density on a bond between two like atoms of a non-metal or metalloid to those atoms.", "The remaining notes are on the crystal's structure and ground state.", "In our tests on ten oxides and oxychlorides of divalent Cu, the gap in r²SCAN with a U missed measured ones by 0.4 eV on average, and was from 1.0 too narrow to 0.4 too wide.", "r²SCAN+U can choose the wrong magnetic order, or give one to a crystal that really has none."], "values": {"mean_charges_e": {"Ca": 1.59, "Cu": 1.08, "O": -1.25}, "charges_of_unlike_sites_e": {"O1": -1.31, "O2": -1.22}, "mean_basin_volumes_Å3": {"Ca": 11.4, "Cu": 11.2, "O": 12.5}}, "structure": {"cell": {"a": 3.879, "b": 11.436, "c": 3.215}, "sites": [["Ca", "2a", 0, 0, 0], ["Cu", "4j", 0, 0.3336, 0.5], ["O", "2c", 0.5, 0, 0.5], ["O", "4j", 0, 0.1656, 0.5]], "relaxed_in": "r²SCAN+U (U = 3 eV on Cu)", "starting_structure": "a calculated one from the Open Quantum Materials Database"}, "ground_state": {"method": "r²SCAN+U", "program": "our DFT code", "energy_above_hull_meV_per_atom": 39, "magnetic_order": "antiferromagnetic"}, "notes_on_the_results": {"notes": ["The remaining notes are on the crystal's structure and ground state.", "Another structure of this formula, one from the Materials Project in space group Pmmn, lies 9 meV per atom below the crystal."]}, "run_times": {"this_property": ["Our DFT code, r²SCAN+U single point with Bader charges (12 atoms, 300 k-points, spin-polarised): 17 s on 16 vCPUs (AMD EPYC)."]}}